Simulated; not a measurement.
{"formula": "Cr(Se2O5)(HSeO3)", "space_group": "Pnma", "property": "refractive index and optical absorption", "method": {"name": "r²SCAN+U by independent particles, moved to HSE06's gap, without excitons, local fields, phonons or spin–orbit coupling", "program": "dft", "known_error": "We have no test on magnets, and in our tests on 54 other crystals with direct gaps over 1.2 eV, it missed the refractive index measured below the gap by 3% on average."}, "notes": ["In a magnet one shift for all transitions is crude, and those within an ion's own shell, which colour many such crystals, are missing.", "The onsets share the error of HSE06's gap. In our tests on 44 magnetic insulators of 3d metals, HSE06 missed the measured gap, mostly an edge of absorption, by 0.7 eV on average, and was usually too wide.", "The remaining notes are on the crystal's structure and ground state.", "In our tests on oxides, the gap in r²SCAN with a U missed measured ones by 0.5 eV on average, and was about as often too wide as too narrow.", "r²SCAN+U can choose the wrong magnetic order, or give one to a crystal that really has none."], "caution": "The crystal's structure or ground state is in some doubt; see the notes after the results.", "values": {"refractive_index_at_long_wavelengths": 1.82, "electronic_permittivity": 3.31, "refractive_index_at_589_nm": 1.85, "refractive_index_at_589_nm_by_polarisation": {"along a": 1.81, "along b": 1.92, "along c": 1.83}, "birefringence_at_long_wavelengths": 0.096, "birefringence_at_589_nm": 0.106, "abbe_number": 34, "onset_of_direct_absorption_at_1_per_μm_eV": 4.85, "onset_above_band_gap_eV": 0.21, "onset_of_direct_absorption_at_10_per_μm_eV": 5.4, "direct_absorption_at_589_nm_per_μm": 0, "efficiency_of_an_ideal_solar_cell_0.5_μm_thick_by_direct_absorption_percent": 0.0}, "structure": {"cell": {"a": 8.852, "b": 11.273, "c": 7.598}, "sites": [["Cr", "4a", 0, 0, 0], ["H", "4c", 0.134, 0.25, 0.4469], ["Se", "4c", 0.4869, 0.25, 0.3046], ["Se", "8d", 0.2206, 0.6074, 0.2931], ["O", "4c", 0.0258, 0.25, 0.4236], ["O", "4c", 0.1852, 0.25, 0.7797], ["O", "8d", 0.0951, 0.1348, 0.1282], ["O", "8d", 0.1176, 0.0308, 0.7836], ["O", "8d", 0.1665, 0.6031, 0.0811]], "relaxed_in": "r²SCAN+U (U = 1 eV on Cr)", "starting_structure": "a calculated one from the Materials Project"}, "ground_state": {"method": "r²SCAN+U", "program": "dft", "energy_above_hull_meV_per_atom": 8, "magnetic_order": "antiferromagnetic"}, "notes_on_the_results": {"notes": ["Every transition is moved up by 1.35 eV, which makes the least direct gap 4.64 eV, as in HSE06. That is also its band gap.", "The transition across r²SCAN+U's least direct gap, at Γ, is forbidden or nearly so: its Kane energy 2|p|²/m is under 0.01 eV. The first transition at that point whose mean Kane energy is 1 eV or more lies 1.67 eV higher.", "The polarisations' onsets lie close together: their spread, from where one reaches 1 per μm to where all do, is 0.01 eV.", "Up to 12 eV, the mean ε₂, smoothed by 0.1 eV, has peaks of 0.65 at 5.4 eV and 4.8 at 7.8 eV.", "The remaining notes are on the crystal's structure and ground state.", "The crystal lies 8 meV per atom above another structure of this formula, one from the Materials Project in space group P2_1/c."]}, "run_times": {"this_property": ["HSE06 single point with band energies (52 atoms, 8 k-points, bands at 4 k-points, spin-polarised): 94 s on 32 vCPUs (AMD EPYC).", "r²SCAN+U single point with independent-particle optics (52 atoms, 72 k-points, 36-point k-mesh for the optics, 401 bands, k·p interpolation between the k-points, spin-polarised): 3.7 min on 16 vCPUs (AMD EPYC).", "r²SCAN+U single point with independent-particle optics (52 atoms, 72 k-points, 1 k-point for the optics, 102 empty bands, spin-polarised): 3.4 min on 16 vCPUs (AMD EPYC).", "Together these used 2.7 vCPU-hours."]}}